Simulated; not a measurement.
{"formula": "Ta1.75V0.25O5", "space_group": "C2/c", "property": "random alloy", "of": {"alloy": "(Ta1-xVx)2O5", "x": 0.125}, "method": {"name": "r²SCAN on a special quasirandom cell of 112 atoms, at 0 K and without the entropy of mixing; the gap is HSE06's without spin–orbit coupling, self-consistent on one k-point, plus what a dense mesh adds in the end members, and with degenerate band edges averaged", "program": "The DFT code, and icet 4.0 for the arrangement", "known_error": "In our tests on 25 oxides of early transition metals to which it gave 2 to 4 eV, HSE06 missed the measured gap, mostly an edge of absorption, by 0.4 eV on average, and was usually too wide."}, "notes": ["In our tests two codes' mixing energies differed by up to 1.3 meV per atom, which here would be 0.04 eV in the interaction parameter.", "The cell holds only 4 V atoms, so it is a rough stand-in for a random alloy.", "The formation energy is relative to bcc Ta, bcc V and O₂ molecules.", "Coordinates of k are in the reciprocal axes of the conventional cell."], "structure": {"cell": {"a": 12.699, "b": 4.843, "c": 5.519, "beta": 103.82}, "sites": [[{"Ta": 0.875, "V": 0.125}, "8f", 0.1403, 0.2457, 0.2614], ["O", "4e", 0, 0.105, 0.25], ["O", "8f", 0.1101, 0.4447, 0.9758], ["O", "8f", 0.2048, 0.0697, 0.6288]], "relaxed_in": "r²SCAN", "starting_structure": "one between the relaxed Ta2O5 and V2O5, both begun in the structure of Ta2O5, which is a calculated one from the Open Quantum Materials Database"}, "values": {"band_gap_eV": 3.54, "band_gap_with_spin_orbit_eV": 3.54, "gap_type": null, "bowing_at_this_x_eV": null, "end_members_gaps_in_this_structure_eV": {"Ta2O5": 4.73, "V2O5": 2.64}, "mixing_energy_meV_per_atom": 9.3, "interaction_parameter_eV_per_shared_site": 0.297, "formation_energy_eV_per_atom": -2.998, "density_g_per_cm3": 8.25, "volume_Å3_per_atom": 11.77, "volume_above_vegards_law_percent": 0.2}, "ground_state": {"method": "r²SCAN", "program": "dft", "energy_above_hull_meV_per_atom": 39}, "notes_on_the_results": {"notes": ["The conduction bottom has only 27% of its weight at zone-boundary point k = (0.5, 0.5, 0). So the gap is neither direct nor indirect, and may be that of an impurity level within Ta2O5's gap.", "The bowing has no value, since a band edge is unlike the end members'. Taken as they stand, the gaps would give 9.44 eV.", "That figure is of the gap from Γ to zone-boundary point k = (0.5, 0.5, 0), which is 4.78 eV in Ta2O5 and 3.10 in V2O5.", "Among measured and predicted phases the hull is of Ta9VO25 (I-4) and TaVO5 (Pnma), and lies 30 meV per atom below the end members in this structure, from which the mixing energy is taken.", "The structure is the supercell's average, in Ta2O5's symmetry, and the atoms lie up to 0.15 Å from its sites. A learned potential took the relaxation's first steps, and DFT finished it."]}, "run_times": {"this_property": ["r²SCAN single point, 3 runs (14 atoms): from 3 s (48 k-points) to 30 s (240 k-points) on 4 vCPUs (Intel Xeon), summing to 59 s.", "r²SCAN relaxation (14 atoms, 60 k-points, 6 steps): 5 s on 16 vCPUs (Intel Xeon).", "r²SCAN single point with band energies, 2 runs (14 atoms, 60 k-points): 5 s (bands at 39 k-points) and 8 s (bands at 134 k-points) on 16 vCPUs (Intel Xeon).", "r²SCAN single point with band energies (14 atoms, 60 k-points, bands at 17 k-points): 3 s on one H100 GPU.", "r²SCAN+SOC single point with band energies (14 atoms, 48 k-points, bands at 12 k-points): 3 s on one H100 GPU.", "The learned potential PET-OMat, first guess at the structure, which DFT may not use (14 atoms): 11 s on 4 vCPUs (Intel Xeon).", "r²SCAN single point, 4 runs (14 atoms): from 7 s (64 k-points) to 15 s (280 k-points) on 4 vCPUs (AMD EPYC), summing to 45 s.", "r²SCAN relaxation (14 atoms, 64 k-points, 7 steps): 12 s on 4 vCPUs (AMD EPYC).", "r²SCAN relaxation (112 atoms, 2×2×2 k-mesh, 6 steps): 76 s on 16 vCPUs (AMD EPYC).", "r²SCAN single point with band energies, 2 runs: 8 s (14 atoms, 64 k-points, bands at 149 k-points) and 40 s (112 atoms, 1 k-point, bands at 10 k-points) on 16 vCPUs (AMD EPYC).", "r²SCAN single point with band energies, 4 runs (14 atoms): from 5 s (8 k-points, bands at 7 k-points) to 9 s (64 k-points, bands at 20 k-points) on 4 vCPUs (AMD EPYC), summing to 28 s.", "The learned potential PET-MAD, relaxations of the shaken end members, with the choice of their supercell (112 atoms): 50 s on 4 vCPUs (AMD EPYC).", "HSE06 single point with band energies, 4 runs (14 atoms, bands at 7 k-points): from 10 s (64 k-points) to 19 s (8 k-points) on 16 vCPUs (AMD EPYC), summing to 58 s.", "icet and the learned potential PET-MAD, search for a special quasirandom structure, and its relaxation to start DFT from (112 atoms): 77 s on 4 vCPUs (AMD EPYC).", "r²SCAN+SOC single point with band energies, 2 runs (14 atoms, 8 k-points, bands at 7 k-points): 12 to 13 s each on 4 vCPUs (AMD EPYC).", "r²SCAN+SOC single point with band energies (112 atoms, 1 k-point, bands at 2 k-points): 54 s on 16 vCPUs (AMD EPYC).", "HSE06 single point with unfolded bands (112 atoms, 1 k-point, bands at 7 k-points): 20 min on 16 vCPUs (AMD EPYC).", "Together these used 6.9 vCPU-hours and 5 s of an H100.", "Of these, the runs added for a random alloy's supercell (methods run: r²SCAN, a learned potential, HSE06, r²SCAN+SOC) used 6.9 vCPU-hours and 3 s of an H100.", "A calculation may also rest on runs that weren't added for it.", "Its runs, timed or not, include those on its pure end members."]}}